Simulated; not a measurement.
{"formula": "Sr2Pt6SbAs", "space_group": "Pmmn", "property": "electric field gradients and quadrupole couplings", "method": {"name": "r²SCAN", "program": "dft", "known_error": "In our tests on 74 crystals, 83 quadrupole couplings of various elements lay typically 10% from the measured ones, and within 25% four times in five, though small ones can be far off."}, "notes": ["The gradients are for atoms at rest. Vzz is the tensor's principal value of largest size. A coupling is the size of eQVzz/h, for the isotope's tabulated quadrupole moment Q (Stone, IAEA, INDC(NDS)-0833, 2021). A site's number counts its element's sites in the structure's order.", "Spin–orbit coupling is left out, which can move the gradients at and beside Pt and Sb. In our tests it moved some heavy elements' by next to nothing, and Bi's in Bi₂Se₃ by over half."], "caution": "Some of these results are doubtful; see the notes after them.", "structure": {"origin_choice": 2, "cell": {"a": 5.641, "b": 8.598, "c": 8.77}, "sites": [["Sr", "4e", 0.25, 0.4998, 0.2247], ["Pt", "4e", 0.25, 0.5038, 0.6053], ["Pt", "4f", 0.0011, 0.25, 0.5031], ["Pt", "4f", 0.506, 0.25, 0.0168], ["Sb", "2a", 0.25, 0.25, 0.7732], ["As", "2b", 0.25, 0.75, 0.7531]], "relaxed_in": "r²SCAN", "starting_structure": "a calculated one from the Alexandria database"}, "values": {"sites": {"Sr": {"Vzz_1e21_V_per_m2": 1.34, "asymmetry": 0.79, "isotope": "87Sr", "quadrupole_coupling_size_MHz": 9.87, "highest_NQR_line_MHz": 1.56}, "Pt1": {"Vzz_1e21_V_per_m2": null}, "Pt2": {"Vzz_1e21_V_per_m2": null}, "Pt3": {"Vzz_1e21_V_per_m2": null}, "Sb": {"Vzz_1e21_V_per_m2": -8.53, "asymmetry": 0.56, "isotope": "121Sb", "quadrupole_coupling_size_MHz": 112, "highest_NQR_line_MHz": 31.9}, "As": {"Vzz_1e21_V_per_m2": -4.77, "asymmetry": 0.25, "Vzz_axis": "along a", "isotope": "75As", "quadrupole_coupling_size_MHz": 35.9, "highest_NQR_line_MHz": 18.1}}}, "ground_state": {"method": "r²SCAN", "program": "dft", "energy_above_hull_meV_per_atom": 21, "magnetic_order": "none"}, "notes_on_the_results": {"notes": ["In 10²¹ V/m², Vzz comes out as −17.6 (asymmetry 0.56) at Pt1, +13.9 (asymmetry 0.24) at Pt2 and +24.3 (asymmetry 0.60) at Pt3. That isn't given as a value, since it's what is left of large parts that cancel, on which our codes have disagreed.", "By Löwdin's projections, As's p orbital along the axis of Vzz holds 1.25 electrons, and the two across it 1.16 each on average. These counts move charge from anions to cations, so they compare only between sites with like neighbours, and to about 0.03 electron. In our tests an imbalance of under 0.2 electron followed the gradient poorly.", "At Sr and Sb, a coarser mesh of k-points may change the gradient by up to a quarter, or by 0.04 × 10²¹ V/m² where it is small."]}, "run_times": {"this_property": ["r²SCAN single point with electric field gradients, 2 runs (20 atoms): 47 s (192 k-points) and 49 s (480 k-points) on 16 vCPUs (Intel Xeon).", "r²SCAN single point (20 atoms, 192 k-points): 17 s on 16 vCPUs (AMD EPYC).", "Together these used 30 vCPU-minutes."]}}